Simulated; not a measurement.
{"formula": "Y3Au4Zn4", "space_group": "Immm", "property": "relaxed structure and formation energy", "method": {"name": "r²SCAN", "program": "our DFT code", "known_error": "On alloys and other crystals with few anions or none in our tests, it missed measured formation enthalpies by 0.05 eV per atom and volumes by 1.5% on average. Its competing phases and elements may have used any of our builds. Put on one zero, their energies agreed within 0.13 meV per atom in nine of ten, but about one magnetic run in fifty ended in another state."}, "notes": ["A learned potential took the relaxation's first steps, and DFT finished it. No distortion of lower symmetry was looked for, except any that an order of spins or orbitals brings, so the crystal may be unstable against one.", "The values with spin–orbit coupling rest on a further run, with no atom moved. All the others leave it out. In our tests on six compounds, our DFT code and VASP differed by 0.01 eV per atom on average in the coupling's effect on the formation energy.", "The hull is built from a list of measured and predicted phases of these elements, in the same method. Most of those were relaxed by a learned potential and then loosely by DFT, which in a few left the potential's cell as it was.", "In our tests the cohesive energies of 22 transition metals missed by 0.4 eV per atom on average, and a compound carries its elements' errors in proportion.", "The states at the Fermi level are averaged over about 0.1 eV.", "A label such as Y1 counts that element's sites, in the structure's order.", "The formation energy is relative to hcp Y (ferromagnetic in r²SCAN, unlike the real metal; the moments lower that metal by about 40 meV per Y atom), fcc Au and hcp Zn.", "Our list of phases has no other structure of this formula, so none was compared."], "structure": {"cell": {"a": 3.622, "b": 4.402, "c": 27.653}, "sites": [["Y", "2a", 0, 0, 0], ["Y", "4j", 0.5, 0, 0.3557], ["Au", "4i", 0, 0, 0.4497], ["Au", "4j", 0.5, 0, 0.1884], ["Zn", "4i", 0, 0, 0.2576], ["Zn", "4j", 0.5, 0, 0.0957]], "relaxed_in": "r²SCAN", "before_relaxation": {"source": "a calculated one from the Alexandria database", "space_group": "Immm", "cell": {"a": 3.617, "b": 4.423, "c": 28.242}, "sites": [["Y", "2a", 0, 0, 0], ["Y", "4j", 0.5, 0, 0.356], ["Au", "4i", 0, 0, 0.4503], ["Au", "4j", 0.5, 0, 0.1875], ["Zn", "4i", 0, 0, 0.2579], ["Zn", "4j", 0.5, 0, 0.0957]]}}, "values": {"formation_energy_eV_per_atom": -0.67, "energy_above_hull_meV_per_atom": 19, "cohesive_energy_eV_per_atom": 3.57, "band_gap_eV": 0.0, "states_at_fermi_level_per_eV_per_atom": 0.49, "unenhanced_sommerfeld_coefficient_mJ_per_K2_per_mol_of_atoms": 1.16, "density_g_per_cm3": 9.91, "volume_Å3_per_atom": 20.04, "magnetic_order": "none", "formation_energy_with_spin_orbit_eV_per_atom": -0.696, "band_gap_with_spin_orbit_eV": 0.0, "states_at_fermi_level_with_spin_orbit_per_eV_per_atom": 0.5, "dimensions_of_bonding": 3, "is_polar": false, "nearest_neighbours_Å": {"Au–Zn": 2.53, "Y–Au": 3.1}, "neighbours": {"Y1": "8 Au at 3.17 Å, 4 Zn at 3.21 Å and 2 Y at 3.62 Å", "Y2": "6 Au (4 at 3.10 and 2 at 3.17 Å), 6 Zn (4 at 3.15 and 2 at 3.26 Å) and 2 Y at 3.62 Å", "Au1": "2 Zn at 2.53 Å, 1 Au at 2.78 Å and 6 Y at 3.17 Å", "Au2": "5 Zn (1 at 2.56, 2 at 2.63 and 2 at 2.66 Å) and 4 Y at 3.10 Å", "Zn1": "4 Au (2 at 2.63 and 2 at 2.66 Å), 4 Zn at 2.88 Å and 2 Y at 3.26 Å", "Zn2": "3 Au (2 at 2.53 and 1 at 2.56 Å) and 6 Y (4 at 3.15 and 2 at 3.21 Å)"}, "lowest_mixture_of_other_formulas": [{"formula": "Y3Au4Zn7", "space_group": "C2/m", "share_of_atoms": 0.509, "formation_energy_eV_per_atom": -0.577, "structure_is_from": "Alexandria"}, {"formula": "YAuZn", "space_group": "Pnma", "share_of_atoms": 0.327, "formation_energy_eV_per_atom": -0.749, "structure_is_by_analogy": true}, {"formula": "YAu2", "space_group": "I4/mmm", "share_of_atoms": 0.164, "formation_energy_eV_per_atom": -0.919, "structure_is_from": "the Materials Project"}], "energy_above_that_mixture_meV_per_atom": 19}, "notes_on_the_results": {"notes": ["No lower state came from starting with parallel or opposed spins."]}, "run_times": {"relaxation_and_ground_state": ["The learned potential PET-MAD, first guess at the structure, which DFT may not use (11 atoms): 13 s on 4 vCPUs (Intel Xeon).", "Our DFT code, r²SCAN single point, 8 runs (11 atoms): from 12 s (144 k-points, light settings) to 33 s (392 k-points) on 4 vCPUs (AMD EPYC), summing to 2.8 min.", "Our DFT code, r²SCAN single point, 5 runs (22 atoms, spin-polarised, light settings): from 15 s to 37 s (both of those: 100 k-points) on 16 vCPUs (AMD EPYC), summing to 2.1 min.", "Our DFT code, r²SCAN relaxation (11 atoms, 196 k-points, 5 steps): 13 s on 16 vCPUs (AMD EPYC).", "Our DFT code, r²SCAN single point with band energies (11 atoms, 256 k-points, bands at 174 k-points): 18 s on 16 vCPUs (AMD EPYC).", "Our DFT code, r²SCAN single point with density of states (11 atoms, 128 k-points, 1,024-point k-mesh for the density of states): 14 s on 16 vCPUs (AMD EPYC).", "Our DFT code, r²SCAN+SOC single point with density of states (11 atoms, 128 k-points, 1,024-point k-mesh for the density of states): 42 s on 16 vCPUs (AMD EPYC).", "Together these used 69 vCPU-minutes."]}}